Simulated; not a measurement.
{"formula": "BaAgSb", "space_group": "R3m", "property": "relaxed structure and formation energy", "method": {"name": "r²SCAN+rVV10", "program": "dft"}, "notes": ["A learned potential took the relaxation's first steps, and DFT finished it. No distortion of lower symmetry was looked for, except any that an order of spins or orbitals brings, so the crystal may be unstable against one.", "The values with spin–orbit coupling rest on a further run, with no atom moved. All the others leave it out. The states at the Fermi level that it has with the coupling are averaged over about 0.1 eV.", "The hull is built from a list of measured and predicted phases of these elements, in the same method. Most of those were relaxed by a learned potential and then loosely by DFT, which in a few left the potential's cell as it was.", "In our tests the cohesive energies of 22 transition metals missed by 0.4 eV per atom on average, and a compound carries its elements' errors in proportion.", "A label such as Ba1 counts that element's sites, in the structure's order.", "The formation energy is relative to bcc Ba, fcc Ag and rhombohedral Sb.", "With spin–orbit coupling a gap in r²SCAN+rVV10 is usually too narrow, so it needn't be nearer the real one than the gap without."], "caution": "Some of these results are doubtful; see the notes after them.", "values": {"formation_energy_eV_per_atom": -0.82, "energy_above_hull_meV_per_atom": 105, "cohesive_energy_eV_per_atom": 3.55, "band_gap_eV": 0.15, "gap_is_direct": false, "least_direct_gap_eV": 0.64, "density_g_per_cm3": 6.29, "volume_Å3_per_atom": 32.28, "magnetic_order": "none", "formation_energy_with_spin_orbit_eV_per_atom": -0.821, "band_gap_with_spin_orbit_eV": 0.0, "states_at_fermi_level_with_spin_orbit_per_eV_per_atom": 0.02, "dimensions_of_bonding": 3, "is_polar": true, "nearest_neighbours_Å": {"Ag–Sb": 2.79, "Ba–Ag": 3.1}, "neighbours": {"Ba1": "6 Ag (3 at 3.35 and 3 at 3.66 Å) and 6 Sb (3 at 3.63 and 3 at 3.64 Å)", "Ba2": "4 Ag (1 at 3.10 and 3 at 3.60 Å) and 6 Sb (3 at 3.62 and 3 at 3.82 Å)", "Ag1": "3 Sb at 2.83 Å and 4 Ba (1 at 3.10 and 3 at 3.35 Å)", "Ag2": "3 Sb at 2.79 Å and 6 Ba (3 at 3.60 and 3 at 3.66 Å)", "Sb1": "3 Ag at 2.79 Å and 6 Ba (3 at 3.62 and 3 at 3.63 Å)", "Sb2": "3 Ag at 2.83 Å and 6 Ba (3 at 3.64 and 3 at 3.82 Å)"}, "lowest_mixture_of_other_formulas": [{"formula": "Ba5Sb4", "space_group": "Cmce", "share_of_atoms": 0.5, "formation_energy_eV_per_atom": -1.316, "structure_is_from": "the Materials Project"}, {"formula": "BaAg2Sb2", "space_group": "C2/m", "share_of_atoms": 0.278, "formation_energy_eV_per_atom": -0.583, "structure_is_from": "our own calculations"}, {"formula": "Ag", "share_of_atoms": 0.222}], "energy_above_that_mixture_meV_per_atom": -1}, "measured": ["Measured on BaAgSb (P63/mmc): volume 30.99 Å³/atom (diffraction)."], "structure": {"cell": {"a": 4.825, "c": 28.821}, "sites": [["Ba", "3a", 0, 0, 0], ["Ba", "3a", 0, 0, 0.1615], ["Ag", "3a", 0, 0, 0.2689], ["Ag", "3a", 0, 0, 0.7489], ["Sb", "3a", 0, 0, 0.4143], ["Sb", "3a", 0, 0, 0.5854]], "relaxed_in": "r²SCAN+rVV10", "before_relaxation": {"source": "a calculated one from the Alexandria database", "space_group": "Cm", "cell": {"a": 8.457, "b": 4.882, "c": 10.178, "beta": 105.54}, "sites": [["Ba", "2a", 0, 0, 0], ["Ba", "2a", 0.1563, 0, 0.4832], ["Ag", "2a", 0.2708, 0, 0.8056], ["Ag", "2a", 0.7471, 0, 0.2481], ["Sb", "2a", 0.4128, 0, 0.2453], ["Sb", "2a", 0.5878, 0, 0.7576]]}}, "notes_on_the_results": {"notes": ["With a gap as narrow as this crystal's, r²SCAN+rVV10 can put the wrong valley lowest, as it does in Ge.", "The crystal's relaxation began in space group Cm with 6 atoms in the primitive cell, and ended within 0.03 Å of the higher symmetry of space group R3m.", "The crystal lies 105 meV per atom above another structure of this formula, one from the Materials Project in space group P6_3/mmc. That structure has a formation energy of −0.925 eV per atom and 31.1 Å³ per atom, and is listed with 6 atoms in its primitive cell. On its own mesh of k-points, that structure's gap is 0.2 eV in r²SCAN+rVV10 (a full calculation, which looks between those k-points, may find it up to 1 eV narrower, or closed).", "No moments survive from a start with parallel spins.", "The band gap is indirect, from the zone-boundary point k = (0, 0, 1.5) to the zone-boundary point k = (0.5, 0, 0.5). The least direct gap lies at the zone-boundary point k = (0, 0, 1.5). Here k is in the reciprocal axes of the conventional cell.", "With spin–orbit coupling any gap is at most 0.01 eV.", "In r²SCAN+rVV10, a gap as narrow as this crystal's is often half the real one, or less."], "on_the_method": {"known_error": "On compounds with a large volume per atom in our tests, it missed measured formation enthalpies by 0.06 eV per atom and volumes by 1.7% on average. Its competing phases and elements may have used any of our builds. Put on one zero, their energies agreed within 0.13 meV per atom in nine of ten, but about one magnetic run in fifty ended in another state."}}, "run_times": {"relaxation_and_ground_state": ["The learned potential PET-MAD, first guess at the structure, which DFT may not use (6 atoms): 9 s on 4 vCPUs (AMD EPYC).", "r²SCAN+rVV10 single point, 5 runs (6 atoms): from 10 s (64 k-points, light settings) to 23 s (240 k-points) on 4 vCPUs (Intel Xeon), summing to 80 s.", "r²SCAN+rVV10 relaxation, 2 runs (6 atoms): 14 s (100 k-points, 7 steps) and 17 s (200 k-points, 4 steps) on 16 vCPUs (Intel Xeon).", "r²SCAN+rVV10 single point with band energies (6 atoms, 144 k-points, bands at 202 k-points): 13 s on 16 vCPUs (Intel Xeon).", "r²SCAN+rVV10 single point with band energies, 2 runs (6 atoms, 144 k-points): 20 s (bands at 11 k-points) and 31 s (bands at 61 k-points) on 4 vCPUs (Intel Xeon).", "r²SCAN+rVV10+SOC single point with band energies (6 atoms, 64 k-points, bands at 11 k-points): 15 s on 16 vCPUs (Intel Xeon).", "r²SCAN+rVV10+SOC single point with density of states (6 atoms, 100 k-points, 800-point k-mesh for the density of states): 2.2 min on 16 vCPUs (Intel Xeon).", "Together these used 61 vCPU-minutes."]}}